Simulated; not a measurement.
{"formula": "Sr4CoHfO8", "space_group": "Cmmm", "property": "altermagnetism and spin splitting", "method": {"name": "r²SCAN+U (U = 2.3 eV on Co)", "program": "dft", "known_error": "Its classing of a given order agreed with a second analysis for all 137 antiferromagnets in our tests, so it is as sure as the calculated order and structure."}, "notes": ["These values belong to the calculated collinear order, which may well not be the real one, and another order would have others.", "In the calculated order, spins are opposed in half of the Co–Co pairs at 5.51 Å and in half at 6.90 Å. The real crystal's pattern can be another.", "The values leave out spin–orbit coupling.", "The remaining notes are on the crystal's structure and ground state.", "In our tests on oxides, the gap in r²SCAN with a U missed measured ones by 0.5 eV on average, and was about as often too wide as too narrow.", "r²SCAN+U can choose the wrong magnetic order, or give one to a crystal that really has none."], "values": {"is_altermagnet": false, "largest_spin_moment_within_a_sphere_μB": 1.0}, "structure": {"cell": {"a": 5.511, "b": 12.656, "c": 5.507}, "sites": [["Sr", "4i", 0, 0.3529, 0], ["Sr", "4j", 0, 0.1439, 0.5], ["Co", "2a", 0, 0, 0], ["Hf", "2c", 0.5, 0, 0.5], ["O", "4i", 0, 0.1541, 0], ["O", "4j", 0, 0.3354, 0.5], ["O", "8o", 0.2398, 0, 0.2382]], "relaxed_in": "r²SCAN+U (U = 2.3 eV on Co)", "starting_structure": "a guess, made by putting other elements into another crystal's structure, and relaxing or resizing it with learned potentials"}, "ground_state": {"method": "r²SCAN+U", "program": "dft", "energy_above_hull_meV_per_atom": 5, "magnetic_order": "antiferromagnetic"}, "notes_on_the_results": {"notes": ["It isn't an altermagnet, since a translation takes one spin's atoms to the other's, which makes the two spins' bands the same at every k-point. None of the orders that were searched is one."]}}